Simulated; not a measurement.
{"formula": "CaSb2F12", "space_group": "P-1", "property": "band gap", "method": {"name": "HSE06, without phonons or spin–orbit coupling, but for the values that name the coupling", "program": "dft"}, "notes": ["The change that spin–orbit coupling makes to the gap is from HSE06 made self-consistent with it.", "Coordinates of k are in the reciprocal axes of the conventional cell."], "values": {"band_gap_eV": 7.47, "gap_type": "direct", "valence_top_at": "Γ", "conduction_bottom_at": "Γ", "least_direct_gap_eV": 7.47, "band_gap_with_spin_orbit_eV": 7.47, "least_direct_gap_with_spin_orbit_eV": 7.47}, "structure": {"cell": {"a": 5.076, "b": 5.645, "c": 8.608, "alpha": 105.23, "beta": 90.65, "gamma": 115.41}, "sites": [["Ca", "1a", 0, 0, 0], ["Sb", "2i", 0.2349, 0.4784, 0.7255], ["F", "2i", 0.1685, 0.741, 0.2862], ["F", "2i", 0.1938, 0.7225, 0.629], ["F", "2i", 0.2155, 0.7169, 0.9308], ["F", "2i", 0.2929, 0.2723, 0.8587], ["F", "2i", 0.2928, 0.2584, 0.5413], ["F", "2i", 0.3472, 0.2907, 0.216]], "relaxed_in": "r²SCAN+rVV10", "starting_structure": "a guess, made by putting other elements into another crystal's structure, and relaxing or resizing it with learned potentials"}, "ground_state": {"method": "r²SCAN+rVV10", "program": "dft", "energy_above_hull_meV_per_atom": 0, "band_gap_eV": 5.94, "band_gap_with_spin_orbit_eV": 5.94, "magnetic_order": "none"}, "notes_on_the_results": {"notes": ["The valence bands are as high at the zone-boundary point k = (0, 0, 0.5), to within 0.01 eV."], "on_the_method": {"known_error": "In our tests on 19 halides to which it gave over 6 eV, HSE06 was 2 eV narrower than the measured gap on average."}}, "run_times": {"this_property": ["HSE06 single point with band energies, 2 runs (15 atoms): 14 s (18 k-points, bands at 2 k-points) and 20 s (32 k-points, bands at 6 k-points) on 16 vCPUs (AMD EPYC).", "HSE06+SOC single point with band energies (15 atoms, 18 k-points, bands at 2 k-points): 92 s on 16 vCPUs (AMD EPYC).", "Together these used 34 vCPU-minutes."]}}